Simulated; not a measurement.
{"formula": "K3TmY2S6", "space_group": "C2/m", "property": "band gap", "method": {"name": "HSE06, without phonons or spin–orbit coupling", "program": "our DFT code", "known_error": "In our tests on six semiconductors with 4f electrons in the core, HSE06's gap was narrower than the measured one, mostly an edge of absorption, by 0.35 eV on average and by up to 0.6."}, "notes": ["HSE06's band edges were sought on its k-mesh, at points where the ground state's bands lie at or near their edges, and where its own levels pointed to a narrower gap. So a place that symmetry doesn't fix is usually taken from those bands, and is only rough.", "Real 4f levels can lie within the gap, and absorb light below it.", "Coordinates of k are in the reciprocal axes of the conventional cell.", "The remaining notes are on the crystal's structure and ground state.", "Tm is calculated as trivalent, with its 4f electrons held in the core, so their moment and levels are left out. Its PAW file is pslibrary's, regenerated with an added f projector that was set by agreement with VASP.", "Tm's empty 4f level may really lie below the conduction band, and narrow the gap."], "values": {"band_gap_eV": 3.28, "gap_type": "indirect", "valence_top_at": "Γ", "conduction_bottom_at": "zone-boundary point k = (0, 1, 0)", "least_direct_gap_eV": 3.72, "least_direct_gap_at": "near k = (0, 0.89, 0)"}, "structure": {"cell": {"a": 6.933, "b": 12.01, "c": 7.623, "beta": 107.66}, "sites": [["K", "2a", 0, 0, 0], ["K", "4g", 0, 0.3327, 0], ["Tm", "2d", 0, 0.5, 0.5], ["Y", "4h", 0, 0.1666, 0.5], ["S", "4i", 0.2384, 0, 0.7035], ["S", "8j", 0.2325, 0.3352, 0.7033]], "relaxed_in": "r²SCAN+rVV10", "starting_structure": "a calculated one from the Alexandria database"}, "ground_state": {"method": "r²SCAN+rVV10", "program": "our DFT code", "energy_above_hull_meV_per_atom": 1, "band_gap_eV": 2.68, "magnetic_order_without_4f_moments": "none"}, "run_times": {"this_property": ["Our DFT code, HSE06 single point with band energies (12 atoms, 36 k-points, bands at 4 k-points): 2.1 min on 16 vCPUs (Intel Xeon)."]}}